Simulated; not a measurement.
{"formula": "Cs2Ag2ZrSe2S2", "space_group": "C2", "property": "effective masses", "method": {"name": "r²SCAN+rVV10 without spin–orbit coupling or phonons, as the bare bands' conductivity masses, averaged over each edge's carriers at 300 K", "program": "The DFT code and BoltzTraP2 26.3.1", "known_error": "In our tests against HSE06 with spin–orbit coupling, r²SCAN's mean masses were 8% off for the electrons of 12 semiconductors and 13% off for the holes of nine, which were mostly too light."}, "notes": ["A carrier's mass is the harmonic mean over directions.", "The distance to the next band is the least at one k-point, among the states within 0.1 eV of the edge.", "Values are capped at 50 mₑ. A heavier mass is only rough, and the interpolation's noise can make it far too light.", "Coordinates of k are in the reciprocal axes of the conventional cell.", "The remaining notes are on the crystal's structure and ground state.", "r²SCAN+rVV10 puts Cu's and Ag's filled d levels too high, so such a compound's gap is typically 0.6 to 1.1 eV too narrow, and can close."], "structure": {"cell": {"a": 6.184, "b": 14.071, "c": 6.176, "beta": 91.24}, "sites": [["Cs", "4c", 0.2442, 0, 0.7297], ["Ag", "2a", 0, 0.24, 0], ["Ag", "2b", 0, 0.742, 0.5], ["Zr", "2a", 0, 0.7434, 0], ["Se", "4c", 0.2417, 0.8491, 0.2383], ["S", "4c", 0.2217, 0.6423, 0.778]], "relaxed_in": "r²SCAN+rVV10", "starting_structure": "a calculated one from the Open Quantum Materials Database"}, "values": {"electron_mass_mₑ": 0.62, "electron_masses_by_direction_mₑ": {"at 4° from a": 0.49, "across that direction": 0.72}, "electron_density_of_states_mass_mₑ": 0.61, "effective_density_of_conduction_states_at_300_K_per_cm3": 1.2e+19, "conduction_bottom_at": "zone-boundary point k = (0, 1, 0)", "distance_to_the_next_conduction_band_eV": 0.6, "hole_mass_mₑ": 0.95, "hole_masses_by_direction_mₑ": {"at 9° from [10−1]": 0.54, "at 9° from [101]": 0.77, "along b": "over 50"}, "hole_density_of_states_mass_mₑ": 2.4, "effective_density_of_valence_states_at_300_K_per_cm3": 9.5e+19, "valence_top_at": "zone-boundary point k = (0.5, 0.5, −0.5)", "distance_to_the_next_valence_band_eV": 0.11}, "ground_state": {"method": "r²SCAN+rVV10", "program": "dft", "energy_above_hull_meV_per_atom": 23, "magnetic_order": "none"}, "notes_on_the_results": {"notes": ["Holes, whose edge lies at the zone-boundary point k = (0.5, 0.5, −0.5): 0.54 mₑ at 9° from [10−1], 0.77 at 9° from [101] and over 63 along b, with a harmonic mean of 0.95. Their density-of-states mass, with all bands and valleys, is 2.42 mₑ. At the edge's own wavevector, the next band lies 0.21 eV lower. Among the states within 0.1 eV of the edge, that vertical distance falls to about 0.11 eV."]}, "run_times": {"this_property": ["r²SCAN+rVV10 single point with band energies, 5 runs (9 atoms, 32 k-points): from 11 s (bands at 64 k-points) to 78 s (bands at 320 k-points) on 16 vCPUs (Intel Xeon), summing to 3.2 min.", "r²SCAN+rVV10 single point with band energies, 2 runs (9 atoms, 32 k-points): 19 s (bands at 5 k-points) and 20 s (bands at 1 k-point) on 4 vCPUs (Intel Xeon).", "BoltzTraP2, band interpolation and Boltzmann transport (9 atoms, 4 bands, 588 irreducible k-points): 21 s on 4 vCPUs (Intel Xeon).", "Together these used 55 vCPU-minutes."]}}